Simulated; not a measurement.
{"material": "amorphous SiO₂/largely crystalline HfO₂ with an oxide layer of 75% Tl and 25% Sc", "family": "dipole layers between amorphous silica and largely crystalline hafnia", "design": {"dopant": "Sc", "codopant": "Tl", "share": 75}, "added_cations_1e14_per_cm2": {"Sc": 1.81, "Tl": 5.44}, "method": "Learned potentials made this structure. NEP89 quenched the two films, and PET-MAD relaxed them, and then, with every mass set to 25 u, melted the middle of the stack at 5000 K, held it at 3200 K for 4.5 ps, cooled it to 1400 K in 9 ps and then to 100 K, and relaxed it. r²SCAN at 500 eV (PAW, Γ point, dipole correction) then relaxed it for up to 12 steps, towards 0.12 eV/Å. Atoms tagged 0 stayed where the potentials put them, and those tagged 2 moved as one body. The undoped stacks' and crystalline oxides' values were calculated beforehand in the DFT code, with the same PAW files. A threshold shift is the vacuum step of a blank, which is the same stack with a layer of HfO₂, less this stack's.", "check_against_measurements": "This method missed its check: for six elements, differences between mean shifts were 0.32 V off, where 0.25 was allowed and predicting no change gives 0.44. That supports a large change's direction, and not its size. The other quantities are unchecked. Measured with Sc alone, in other stacks: −0.05 V for a whole film of its oxide, with fixed charge taken out (Adachi et al., ECS Transactions 11(4), 157, 2007). No measured shift was compared for Tl.", "limits": "There is no silicon channel, gate metal or fixed charge, and the layer was put at the interface by hand. The potentials have no explicit long-range electrostatics. PET-MAD's energies favour large dipoles more than r²SCAN's do, so it probably exaggerates differences between layers. The slab's free faces can set its gap. The melt's height is fixed by an assumed volume for each oxide, which the added thickness mostly repeats.", "note": "This is one small glass. Its step scatters from glass to glass by 0.6 to 1.2 V, depending on the layer, so only the mean of many is a prediction. A state's shares are as the DFT code divides it among the atoms, and another division would give other shares.", "zero_of_the_shifts": "The blank only adds HfO₂ to HfO₂, which should shift nothing, yet its vacuum step lies 0.26 ± 0.05 V from that of the stack with no layer, for an unknown cause. So the zero of these shifts is unsure by about that much, and those from the blank were mostly more negative than the measured ones.", "threshold_shift_of_all_cells_V": {"mean": -1.043, "standard_error": 0.072, "cells": 125, "mean_from_the_stack_with_no_layer": -0.776}, "r2SCAN": {"vacuum_step_hafnia_less_silica_eV": 0.256, "slab_gap_eV": 3.146, "highest_filled_state_shares": {"O": 0.94, "Si": 0.0, "Hf": 0.05, "Tl": 0.0, "Sc": 0.0}, "lowest_empty_state_shares": {"O": 0.34, "Si": 0.03, "Hf": 0.02, "Tl": 0.61, "Sc": 0.01}, "threshold_shift_V": -1.224, "largest_force_left_eV_per_angstrom": 0.325, "dopants": {"Sc": {"effective_coordination_number": 5.18, "oxygen_bond_angstrom": 2.107, "share_of_its_oxygens_on_Si": 0.11, "share_of_its_oxygens_on_Hf": 1.0}, "Tl": {"effective_coordination_number": 3.41, "oxygen_bond_angstrom": 2.615, "share_of_its_oxygens_on_Si": 0.56, "share_of_its_oxygens_on_Hf": 0.67}}, "Si_O_Si_bridges": 43, "oxygens_on_one_Si": 10, "O_O_bonds": 0}, "structure_from_the_learned_potentials": {"cell_angstrom": [10.5, 10.5, 29.0], "elements": "O O O Si O O Si O O Si Si Si O O Si Si O Si O Si O Si Si Si O O Si O Si O O O Si Si O O Si O O Si O O Si O O O O O O O O O O Si O Si Si O O Si O O O O O O O O Si O O O O Hf Hf O O O O O O O O Hf Hf O O Hf O O O Hf O O O O Hf Hf O O O O Hf O Hf O O O Hf O Hf Hf O O O O O Hf Hf Hf O O O Hf Hf O O Hf O Hf O O O Hf O Hf O O O O Hf O Hf O O Tl O Tl Sc O O O Tl Tl Sc Tl Tl O", "tags": "01101111001111000100001000001101110101111011110100001100111001111000101021211221222121121211111111222211122221221211122112212211122222112112221111111111111111", "positions_angstrom": [[9.99, 1.163, 5.325], [6.705, 1.374, 10.824], [0.79, 0.132, 18.055], [6.334, 0.602, 7.114], [10.213, 8.434, 9.316], [9.641, 5.806, 10.283], [8.977, 4.298, 12.979], [0.289, 9.342, 11.805], [8.33, 4.993, 7.817], [7.31, 4.896, 9.081], [1.153, 2.837, 8.743], [4.644, 8.983, 9.79], [6.064, 9.288, 10.567], [0.528, 3.601, 10.029], [10.016, 8.405, 7.705], [2.273, 7.023, 6.935], [2.165, 5.665, 6.036], [8.356, 6.421, 11.049], [5.89, 4.426, 8.401], [10.462, 2.546, 6.114], [2.137, 4.033, 8.106], [7.879, 7.685, 5.891], [4.343, 3.992, 11.636], [8.198, 4.75, 6.2], [9.816, 9.944, 7.204], [5.176, 10.099, 6.562], [4.969, 8.501, 6.784], [7.59, 0.715, 6.096], [7.184, 2.869, 11.191], [7.127, 6.202, 10.008], [8.616, 7.689, 7.329], [5.941, 3.75, 11.703], [0.392, 4.97, 10.859], [9.668, 9.008, 10.749], [2.608, 6.528, 8.46], [7.846, 3.622, 9.932], [9.007, 10.452, 5.879], [3.757, 2.624, 10.965], [4.025, 5.231, 10.604], [7.104, 10.476, 10.093], [3.921, 10.454, 9.82], [3.49, 7.952, 6.34], [4.399, 4.386, 14.854], [8.6, 7.941, 11.418], [8.654, 10.266, 10.474], [4.347, 0.349, 16.146], [8.546, 9.016, 5.128], [10.498, 4.52, 12.381], [6.987, 0.029, 8.479], [0.841, 7.789, 6.984], [8.214, 6.169, 5.357], [1.482, 3.083, 5.753], [3.532, 5.454, 15.732], [5.298, 9.645, 16.645], [6.249, 7.796, 6.046], [5.566, 3.624, 7.002], [3.015, 6.377, 10.03], [8.108, 5.586, 12.418], [2.426, 0.644, 11.891], [2.477, 4.132, 6.521], [10.492, 2.224, 7.696], [8.313, 2.922, 12.363], [3.669, 7.841, 10.507], [2.005, 1.594, 9.321], [3.969, 4.389, 13.193], [5.664, 2.043, 7.314], [4.088, 3.887, 6.374], [4.992, 8.235, 8.373], [3.036, 1.19, 10.532], [6.736, 4.058, 5.953], [1.648, 5.997, 10.851], [9.41, 3.754, 5.77], [3.527, 0.385, 21.859], [0.014, 0.625, 19.789], [2.115, 5.642, 22.344], [1.054, 4.464, 17.765], [5.045, 9.446, 19.97], [8.735, 2.143, 23.823], [8.737, 9.139, 23.824], [9.589, 7.865, 18.209], [1.0, 0.392, 22.058], [6.251, 3.893, 22.059], [0.678, 9.143, 23.87], [4.996, 2.124, 17.188], [10.031, 0.391, 23.45], [8.552, 0.457, 18.866], [4.784, 5.597, 19.019], [2.116, 9.142, 22.344], [2.457, 4.962, 19.952], [8.736, 5.643, 23.826], [8.969, 6.801, 15.778], [8.008, 3.886, 19.362], [7.174, 2.236, 20.314], [6.92, 7.589, 18.321], [7.349, 5.622, 20.252], [6.271, 0.088, 17.68], [4.806, 7.709, 19.148], [7.661, 3.802, 16.026], [8.779, 7.386, 21.866], [3.486, 9.14, 23.817], [8.779, 0.387, 21.867], [0.677, 2.143, 23.871], [8.228, 0.902, 16.947], [1.301, 6.925, 16.9], [2.77, 5.651, 17.661], [6.252, 0.394, 22.058], [3.526, 3.889, 21.86], [0.998, 3.892, 22.056], [4.779, 7.392, 23.445], [4.837, 1.834, 19.257], [7.367, 9.143, 22.351], [2.114, 2.143, 22.343], [7.595, 9.109, 20.331], [5.925, 2.142, 23.872], [6.729, 1.922, 15.82], [8.975, 4.271, 14.541], [6.601, 3.25, 17.909], [4.778, 0.391, 23.444], [10.031, 3.891, 23.45], [0.693, 3.978, 19.72], [0.732, 9.252, 20.195], [1.0, 7.391, 22.057], [6.252, 7.393, 22.06], [4.227, 3.842, 19.754], [4.779, 3.892, 23.444], [5.926, 5.642, 23.872], [9.665, 2.737, 19.367], [8.07, 8.208, 16.694], [8.371, 4.887, 17.554], [7.366, 2.143, 22.35], [3.484, 2.14, 23.814], [3.486, 5.643, 23.815], [0.679, 5.641, 23.87], [10.031, 7.391, 23.449], [9.208, 2.491, 16.498], [8.387, 7.33, 19.772], [3.528, 7.388, 21.859], [6.381, 8.932, 15.655], [4.176, 2.878, 15.382], [8.776, 3.89, 21.867], [7.366, 5.643, 22.352], [5.925, 9.144, 23.871], [6.46, 0.351, 19.751], [9.873, 5.558, 19.585], [1.522, 2.124, 20.221], [1.239, 2.023, 16.36], [4.491, 8.469, 17.341], [5.157, 1.107, 13.858], [1.179, 8.63, 18.386], [3.602, 3.576, 17.878], [2.812, 7.408, 18.868], [8.985, 9.846, 16.083], [0.505, 6.97, 14.427], [5.99, 7.041, 13.815], [10.098, 5.933, 17.439], [2.537, 8.954, 12.74], [0.188, 1.085, 12.815], [6.012, 4.728, 15.022]]}, "structure_after_r2SCAN": {"cell_angstrom": [10.5, 10.5, 29.0], "elements": "O O O Si O O Si O O Si Si Si O O Si Si O Si O Si O Si Si Si O O Si O Si O O O Si Si O O Si O O Si O O Si O O O O O O O O O O Si O Si Si O O Si O O O O O O O O Si O O O O Hf Hf O O O O O O O O Hf Hf O O Hf O O O Hf O O O O Hf Hf O O O O Hf O Hf O O O Hf O Hf Hf O O O O O Hf Hf Hf O O O Hf Hf O O Hf O Hf O O O Hf O Hf O O O O Hf O Hf O O Tl O Tl Sc O O O Tl Tl Sc Tl Tl O", "tags": "01101111001111000100001000001101110101111011110100001100111001111000101021211221222121121211111111222211122221221211122112212211122222112112221111111111111111", "positions_angstrom": [[9.99, 1.163, 5.325], [6.711, 1.36, 10.817], [0.07, -0.612, 17.491], [6.334, 0.602, 7.114], [10.208, 8.402, 9.305], [9.683, 5.736, 10.301], [8.976, 4.253, 13.054], [0.29, 9.375, 11.746], [8.33, 4.993, 7.817], [7.31, 4.896, 9.081], [1.163, 2.818, 8.735], [4.638, 8.92, 9.797], [6.045, 9.274, 10.566], [0.606, 3.54, 10.08], [10.016, 8.405, 7.705], [2.273, 7.023, 6.935], [2.165, 5.665, 6.036], [8.404, 6.364, 11.064], [5.89, 4.426, 8.401], [10.462, 2.546, 6.114], [2.137, 4.033, 8.106], [7.879, 7.685, 5.891], [4.251, 3.834, 11.372], [8.198, 4.75, 6.2], [9.816, 9.944, 7.204], [5.176, 10.099, 6.562], [4.969, 8.501, 6.784], [7.59, 0.715, 6.096], [7.145, 2.864, 11.201], [7.171, 6.201, 10.01], [8.616, 7.689, 7.329], [5.848, 3.712, 11.627], [0.425, 4.91, 10.919], [9.661, 8.988, 10.73], [2.608, 6.528, 8.46], [7.833, 3.621, 9.949], [9.007, 10.452, 5.879], [3.839, 2.482, 10.59], [4.011, 5.128, 10.398], [7.082, 10.459, 10.091], [3.896, 10.354, 9.651], [3.49, 7.952, 6.34], [3.922, 3.912, 14.46], [8.664, 7.883, 11.434], [8.624, 10.21, 10.45], [3.612, -0.196, 15.628], [8.546, 9.016, 5.128], [10.487, 4.449, 12.425], [6.987, 0.029, 8.479], [0.841, 7.789, 6.984], [8.214, 6.169, 5.357], [1.482, 3.083, 5.753], [3.04, 4.933, 15.352], [4.515, 9.063, 16.133], [6.249, 7.796, 6.046], [5.566, 3.624, 7.002], [3.009, 6.336, 10.018], [8.138, 5.526, 12.422], [2.438, 0.583, 11.729], [2.477, 4.132, 6.521], [10.492, 2.224, 7.696], [8.207, 2.92, 12.434], [3.694, 7.768, 10.524], [1.956, 1.488, 9.174], [3.571, 4.095, 12.819], [5.664, 2.043, 7.314], [4.088, 3.887, 6.374], [4.992, 8.235, 8.373], [3.024, 1.077, 10.348], [6.736, 4.058, 5.953], [1.669, 5.957, 10.882], [9.41, 3.754, 5.77], [2.718, -0.326, 21.294], [-0.693, -0.09, 19.227], [1.306, 4.93, 21.779], [0.295, 3.81, 17.132], [4.318, 8.782, 19.41], [7.927, 1.432, 23.258], [7.929, 8.428, 23.26], [8.817, 7.118, 17.607], [0.191, -0.319, 21.493], [5.442, 3.182, 21.494], [-0.131, 8.431, 23.305], [4.321, 1.524, 16.653], [9.223, -0.32, 22.886], [7.846, -0.298, 18.324], [4.024, 4.904, 18.527], [1.307, 8.43, 21.779], [1.665, 4.278, 19.372], [7.928, 4.932, 23.261], [8.002, 6.432, 15.104], [7.321, 3.198, 18.876], [6.463, 1.53, 19.752], [6.116, 6.874, 17.81], [6.555, 4.919, 19.702], [5.572, -0.551, 17.126], [4.077, 7.044, 18.619], [7.112, 3.169, 15.527], [7.97, 6.675, 21.301], [2.677, 8.428, 23.252], [7.971, -0.324, 21.302], [-0.132, 1.431, 23.306], [7.567, 0.336, 16.447], [0.557, 6.299, 16.352], [2.028, 5.001, 17.138], [5.443, -0.317, 21.493], [2.717, 3.178, 21.296], [0.189, 3.18, 21.491], [3.97, 6.68, 22.88], [4.142, 1.24, 18.685], [6.558, 8.431, 21.786], [1.305, 1.431, 21.778], [6.848, 8.371, 19.765], [5.116, 1.431, 23.307], [6.143, 1.301, 15.221], [8.919, 4.117, 14.629], [6.112, 2.432, 17.302], [3.97, -0.321, 22.879], [9.223, 3.18, 22.885], [-0.079, 3.308, 19.083], [-0.016, 8.538, 19.66], [0.192, 6.68, 21.492], [5.444, 6.682, 21.495], [3.436, 3.166, 19.24], [3.97, 3.18, 22.88], [5.117, 4.93, 23.308], [8.934, 2.01, 18.699], [7.217, 7.674, 16.269], [7.622, 4.3, 17.067], [6.557, 1.432, 21.785], [2.675, 1.428, 23.249], [2.677, 4.932, 23.25], [-0.13, 4.929, 23.305], [9.222, 6.68, 22.885], [8.634, 1.817, 15.844], [7.658, 6.56, 19.208], [2.719, 6.676, 21.294], [5.58, 8.356, 15.124], [3.667, 2.372, 14.842], [7.968, 3.179, 21.302], [6.558, 4.931, 21.787], [5.117, 8.433, 23.307], [5.788, -0.371, 19.208], [9.086, 4.802, 19.089], [0.76, 1.431, 19.644], [0.678, 1.378, 15.923], [3.703, 7.905, 16.845], [4.85, 0.511, 13.355], [0.433, 7.877, 17.868], [2.862, 2.925, 17.325], [2.077, 6.717, 18.341], [8.242, 9.258, 15.544], [-0.564, 7.924, 14.314], [5.658, 6.515, 13.362], [9.346, 5.246, 16.508], [2.391, 8.795, 12.82], [0.277, 1.222, 12.566], [5.547, 4.191, 14.607]]}, "run_times": ["melt and quench of 2 cells with the learned potential PET-MAD, 64 runs (158 atoms): 2,250 to 5,019 s each on 4 vCPUs (AMD EPYC, Intel Xeon).", "r²SCAN relaxation, 125 runs (158 atoms): 89 to 966 s each on 16 vCPUs (AMD EPYC, Intel Xeon).", "HSE06 single point, 4 runs (158 atoms): 521 to 695 s each on 16 vCPUs (AMD EPYC, Intel Xeon)."]}